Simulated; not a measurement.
{"material": "amorphous SiO₂/largely crystalline HfO₂ with an oxide layer of 50% Nd and 50% Sc, at 3.6×10¹⁴ cations/cm²", "family": "thinner and thicker dipole layers between amorphous silica and largely crystalline hafnia", "design": {"dopant": "Sc", "codopant": "Nd", "share": 50, "cations": 4}, "added_cations_1e14_per_cm2": {"Nd": 1.81, "Sc": 1.81}, "method": "Learned potentials made this structure. NEP89 quenched the two films, and PET-MAD relaxed them, and then, with every mass set to 25 u, melted the middle of the stack at 5000 K, held it at 3200 K for 4.5 ps, cooled it to 1400 K in 9 ps and then to 100 K, and relaxed it. r²SCAN in our DFT code at 500 eV (PAW, Γ point, dipole correction) then relaxed it for up to 12 steps, towards 0.12 eV/Å. Atoms tagged 0 stayed where the potentials put them, and those tagged 2 moved as one body. The undoped stacks' and crystalline oxides' values were calculated beforehand in our DFT code, with the same PAW files. A threshold shift is the vacuum step of a blank, which is the same stack with a layer of HfO₂, less this stack's. The learned potential is poor for open 4f shells, so it melted La in place of Nd, and only the DFT relaxation tells the two apart. There Nd is trivalent, with its 4f electrons held in the core, so their levels are left out of the gap. The blank's layer has as many cations as this one. What HSE06 adds to the blank is taken from a blank with eight. No cell was tested for whether bonds still join the silica to the hafnia.", "check_against_measurements": "At this dose the method failed its check. With La, Al and Y, mean shifts from the blank were 0.165 V off, where predicting no shift gives 0.166, though the three came out in the measured order. From the stack with no layer, which wasn't the check's zero, they were 0.05 V off. The measured values were interpolated or scaled from other doses, and the other elements and quantities are unchecked at this one. No measured shift was compared for Nd. Measured with Sc alone, in other stacks: −0.05 V for a whole film of its oxide, with fixed charge taken out (Adachi et al., ECS Transactions 11(4), 157, 2007).", "limits": "There is no silicon channel, gate metal or fixed charge, and the layer was put at the interface by hand. The potentials have no explicit long-range electrostatics. PET-MAD's energies favour large dipoles more than r²SCAN's do, so it probably exaggerates differences between layers. The slab's free faces can set its gap. The melt's height is fixed by an assumed volume for each oxide, which the added thickness mostly repeats.", "note": "This is one small glass. Its step scatters from glass to glass by 0.6 to 1.2 V, depending on the layer, so only the mean of many is a prediction. A state's shares are as our DFT code divides it among the atoms, and another division would give other shares.", "caution": "Some of these results are doubtful; see the notes after them.", "zero_of_the_shifts": "The blank only adds HfO₂ to HfO₂, which should shift nothing, yet its vacuum step lies 0.21 ± 0.05 V from that of the stack with no layer, for an unknown cause. So the zero of these shifts is unsure by about that much, and those from the blank were mostly more negative than the measured ones.", "threshold_shift_of_all_cells_V": {"mean": -0.239, "standard_error": 0.07, "cells": 127, "mean_from_the_stack_with_no_layer": -0.028}, "r2SCAN": {"vacuum_step_hafnia_less_silica_eV": -1.164, "slab_gap_eV": 3.735, "highest_filled_state_shares": {"Si": 0.0, "O": 0.95, "Hf": 0.04, "Sc": 0.0, "Nd": 0.0}, "lowest_empty_state_shares": {"Si": 0.5, "O": 0.49, "Hf": 0.01, "Sc": 0.0, "Nd": 0.0}, "threshold_shift_V": -0.018, "largest_force_left_eV_per_angstrom": 0.103, "dopants": {"Nd": {"effective_coordination_number": 5.28, "oxygen_bond_angstrom": 2.386, "share_of_its_oxygens_on_Si": 0.45, "share_of_its_oxygens_on_Hf": 0.73}, "Sc": {"effective_coordination_number": 4.72, "oxygen_bond_angstrom": 2.056, "share_of_its_oxygens_on_Si": 0.3, "share_of_its_oxygens_on_Hf": 0.8}}, "Si_O_Si_bridges": 41, "oxygens_on_one_Si": 13, "O_O_bonds": 0}, "structure_from_the_learned_potentials": {"cell_angstrom": [10.5, 10.5, 28.0], "elements": "Si Si O O O Si O Si Si O O Si O O Si O O O O O O Si O O Si Si Si Si O O O Si O O O O Si O Si O O O O O Si O O O Si O O Si O Si O O Si O O O Si O Si O O O O O Si O Si O O O O Hf O Hf O Hf O O Hf O Hf Hf O O Hf O O O Hf O Hf O Hf O O O Hf O Hf O Hf Hf O Hf O O O O O O O O O O O O Hf O O O O Hf Hf O O Hf O O O Hf Hf Hf O Hf O O Hf O O O O Sc Nd O O O O O Nd Sc", "tags": "0110110001000111101101101011110110011101111111001001001110100000110001002121111122221222211212122111112211122121112121212212121212222122211122111111111111", "positions_angstrom": [[5.265, 9.789, 6.444], [8.371, 5.142, 9.14], [1.49, 5.491, 12.799], [4.364, 3.748, 6.848], [9.471, 4.558, 13.014], [9.647, 3.034, 13.548], [2.082, 4.79, 7.499], [4.171, 7.804, 8.457], [0.012, 1.104, 7.17], [4.052, 9.858, 12.018], [4.382, 6.175, 8.176], [0.307, 8.926, 6.179], [2.952, 1.602, 7.654], [5.645, 1.648, 18.764], [8.641, 9.341, 10.935], [7.505, 2.643, 10.389], [7.932, 6.718, 12.936], [5.263, 8.869, 7.821], [6.7, 0.885, 12.298], [9.455, 9.503, 12.303], [6.665, 4.502, 8.969], [4.177, 8.278, 11.66], [1.804, 2.938, 9.396], [0.81, 10.486, 6.282], [0.3, 9.577, 13.12], [8.231, 9.89, 6.416], [1.848, 6.981, 13.22], [6.955, 8.028, 12.83], [10.278, 10.381, 14.489], [1.455, 10.324, 12.319], [0.596, 0.721, 8.669], [8.229, 5.278, 12.312], [8.969, 1.984, 12.497], [3.448, 6.298, 5.808], [4.139, 8.991, 5.518], [8.502, 0.338, 10.374], [2.874, 0.441, 11.814], [5.155, 3.509, 11.206], [2.056, 1.378, 8.987], [2.772, 7.615, 12.07], [9.409, 8.322, 9.96], [0.398, 4.255, 17.01], [8.472, 5.412, 10.716], [5.451, 2.738, 14.041], [7.871, 1.445, 11.399], [3.211, 1.775, 12.69], [1.498, 8.148, 5.388], [10.365, 4.466, 8.975], [0.85, 0.416, 15.612], [6.758, 9.815, 5.757], [2.825, 8.132, 7.598], [6.109, 3.261, 9.878], [8.307, 6.558, 8.268], [2.994, 7.885, 5.991], [4.265, 8.031, 10.053], [2.778, 0.654, 10.214], [5.484, 3.812, 12.801], [8.932, 0.849, 6.807], [7.237, 8.693, 11.364], [9.318, 9.075, 5.49], [3.603, 5.219, 7.068], [0.397, 2.699, 7.06], [4.455, 2.186, 7.455], [5.073, 0.924, 6.618], [6.974, 4.374, 12.737], [0.693, 2.655, 13.563], [5.297, 2.321, 8.854], [10.45, 8.149, 7.597], [1.056, 3.74, 8.169], [5.362, 7.657, 12.606], [9.045, 8.014, 8.427], [8.076, 9.159, 7.849], [2.191, 5.529, 22.552], [2.258, 6.912, 18.79], [9.187, 5.529, 22.549], [7.422, 5.846, 18.419], [5.672, 4.383, 18.967], [2.18, 3.205, 17.159], [4.375, 4.905, 13.322], [7.471, 0.408, 18.441], [9.18, 2.72, 22.608], [2.186, 0.279, 22.558], [0.438, 1.571, 22.186], [0.442, 0.317, 20.603], [9.084, 3.16, 17.061], [9.194, 9.408, 21.089], [9.192, 0.28, 22.56], [0.437, 3.043, 20.8], [3.939, 6.819, 22.185], [2.116, 9.611, 18.945], [3.96, 6.984, 16.777], [5.688, 7.969, 22.612], [5.759, 3.071, 17.406], [5.684, 0.278, 22.545], [3.804, 5.5, 15.172], [7.447, 0.312, 20.602], [2.19, 4.156, 21.081], [9.164, 4.416, 18.89], [2.28, 4.366, 18.822], [8.946, 2.833, 14.996], [4.025, 1.373, 14.681], [5.724, 9.676, 18.941], [9.184, 4.154, 21.083], [7.425, 5.565, 20.602], [0.364, 5.803, 18.412], [3.934, 0.468, 18.469], [0.688, 7.064, 16.798], [5.682, 4.159, 21.085], [2.191, 2.721, 22.609], [9.239, 9.738, 18.944], [2.189, 7.971, 22.61], [0.697, 9.752, 16.789], [2.166, 1.645, 18.481], [9.252, 1.706, 18.464], [7.443, 8.289, 20.8], [0.505, 1.729, 16.512], [5.684, 5.527, 22.563], [7.075, 6.975, 16.69], [3.927, 0.31, 20.597], [9.146, 6.892, 18.35], [5.69, 9.4, 21.081], [5.682, 2.719, 22.609], [4.149, 4.465, 16.949], [3.94, 8.286, 20.792], [7.385, 4.332, 17.005], [3.934, 1.57, 22.178], [2.267, 8.245, 17.306], [3.936, 3.033, 20.784], [3.893, 9.54, 17.091], [7.438, 6.818, 22.186], [0.442, 8.289, 20.79], [0.443, 5.566, 20.598], [7.432, 3.039, 20.79], [0.372, 0.446, 18.537], [0.442, 6.823, 22.18], [2.191, 9.407, 21.083], [3.943, 5.562, 20.601], [4.025, 5.82, 18.554], [2.62, 3.861, 15.092], [4.035, 1.949, 16.711], [7.434, 1.573, 22.181], [9.194, 7.969, 22.612], [0.639, 8.05, 13.546], [7.307, 1.824, 16.845], [7.396, 9.661, 16.882], [5.7, 8.388, 17.286], [7.383, 0.673, 14.482], [2.635, 6.955, 14.646], [5.672, 6.956, 18.797], [7.39, 8.82, 14.148], [2.296, 0.4, 15.005], [5.276, 0.038, 14.863], [8.99, 8.053, 16.21], [2.187, 3.7, 13.061]]}, "structure_after_r2SCAN": {"cell_angstrom": [10.5, 10.5, 28.0], "elements": "Si Si O O O Si O Si Si O O Si O O Si O O O O O O Si O O Si Si Si Si O O O Si O O O O Si O Si O O O O O Si O O O Si O O Si O Si O O Si O O O Si O Si O O O O O Si O Si O O O O Hf O Hf O Hf O O Hf O Hf Hf O O Hf O O O Hf O Hf O Hf O O O Hf O Hf O Hf Hf O Hf O O O O O O O O O O O O Hf O O O O Hf Hf O O Hf O O O Hf Hf Hf O Hf O O Hf O O O O Sc Nd O O O O O Nd Sc", "tags": "0110110001000111101101101011110110011101111111001001001110100000110001002121111122221222211212122111112211122121112121212212121212222122211122111111111111", "positions_angstrom": [[5.265, 9.789, 6.444], [8.391, 5.13, 9.123], [1.634, 5.392, 12.765], [4.364, 3.748, 6.848], [9.597, 4.454, 12.964], [9.801, 2.89, 13.38], [2.082, 4.79, 7.499], [4.171, 7.804, 8.457], [0.012, 1.104, 7.17], [4.117, 9.795, 12.007], [4.382, 6.175, 8.176], [0.307, 8.926, 6.179], [2.952, 1.602, 7.654], [5.821, 1.417, 18.515], [8.625, 9.276, 10.904], [7.545, 2.578, 10.296], [7.911, 6.52, 12.931], [5.263, 8.869, 7.821], [6.803, 0.894, 12.318], [9.467, 9.5, 12.243], [6.665, 4.502, 8.969], [4.249, 8.21, 11.661], [1.802, 2.934, 9.402], [0.81, 10.486, 6.282], [0.352, 9.468, 12.994], [8.231, 9.89, 6.416], [1.923, 6.897, 13.177], [7.026, 7.882, 12.827], [10.384, 10.264, 14.379], [1.497, 10.202, 12.168], [0.596, 0.721, 8.669], [8.304, 5.117, 12.291], [9.142, 1.898, 12.275], [3.448, 6.298, 5.808], [4.139, 8.991, 5.518], [8.42, 0.232, 10.284], [2.922, 0.35, 11.734], [5.223, 3.421, 11.203], [2.056, 1.378, 8.987], [2.84, 7.547, 12.032], [9.434, 8.274, 9.954], [0.572, 4.027, 16.844], [8.501, 5.336, 10.703], [5.49, 2.632, 14.06], [7.922, 1.394, 11.32], [3.322, 1.663, 12.599], [1.498, 8.148, 5.388], [10.365, 4.466, 8.975], [1.054, 0.192, 15.446], [6.758, 9.815, 5.757], [2.825, 8.132, 7.598], [6.149, 3.233, 9.854], [8.307, 6.558, 8.268], [2.994, 7.885, 5.991], [4.331, 8.004, 10.05], [2.834, 0.604, 10.144], [5.6, 3.662, 12.793], [8.932, 0.849, 6.807], [7.267, 8.559, 11.361], [9.318, 9.075, 5.49], [3.603, 5.219, 7.068], [0.397, 2.699, 7.06], [4.455, 2.186, 7.455], [5.073, 0.924, 6.618], [7.128, 4.111, 12.724], [0.844, 2.515, 13.345], [5.297, 2.321, 8.854], [10.45, 8.149, 7.597], [1.056, 3.74, 8.169], [5.409, 7.594, 12.642], [9.045, 8.014, 8.427], [8.076, 9.159, 7.849], [2.395, 5.262, 22.348], [2.458, 6.657, 18.566], [9.391, 5.262, 22.345], [7.604, 5.598, 18.221], [5.871, 4.123, 18.75], [2.358, 2.971, 16.984], [4.538, 4.826, 13.252], [7.672, 0.182, 18.248], [9.384, 2.452, 22.404], [2.39, 0.011, 22.354], [0.642, 1.303, 21.982], [0.646, 0.05, 20.399], [9.274, 2.935, 16.887], [9.398, 9.14, 20.885], [9.396, 0.013, 22.356], [0.641, 2.776, 20.596], [4.143, 6.551, 21.981], [2.306, 9.343, 18.738], [4.185, 6.77, 16.608], [5.892, 7.701, 22.408], [5.933, 2.843, 17.153], [5.888, 0.011, 22.341], [3.864, 5.363, 15.049], [7.651, 0.044, 20.398], [2.394, 3.889, 20.877], [9.345, 4.164, 18.701], [2.477, 4.115, 18.64], [9.136, 2.58, 14.823], [4.227, 1.063, 14.518], [5.936, 9.436, 18.732], [9.388, 3.887, 20.879], [7.629, 5.298, 20.398], [0.552, 5.569, 18.226], [4.119, 0.228, 18.271], [0.835, 6.841, 16.63], [5.886, 3.891, 20.881], [2.395, 2.453, 22.405], [9.447, 9.486, 18.744], [2.393, 7.704, 22.407], [0.884, 9.516, 16.593], [2.363, 1.396, 18.323], [9.462, 1.456, 18.248], [7.647, 8.022, 20.596], [0.768, 1.521, 16.324], [5.888, 5.259, 22.359], [7.276, 6.737, 16.507], [4.131, 0.042, 20.393], [9.324, 6.646, 18.182], [5.894, 9.133, 20.878], [5.886, 2.452, 22.405], [4.33, 4.244, 16.748], [4.144, 8.018, 20.588], [7.577, 4.091, 16.799], [4.138, 1.302, 21.974], [2.459, 7.993, 17.08], [4.14, 2.766, 20.58], [4.083, 9.312, 16.893], [7.642, 6.551, 21.983], [0.646, 8.022, 20.586], [0.647, 5.299, 20.394], [7.636, 2.772, 20.586], [0.581, 0.192, 18.356], [0.646, 6.555, 21.976], [2.395, 9.139, 20.879], [4.147, 5.295, 20.397], [4.234, 5.58, 18.37], [2.664, 3.776, 14.964], [4.161, 1.711, 16.498], [7.638, 1.305, 21.977], [9.398, 7.701, 22.408], [0.659, 7.93, 13.412], [7.503, 1.584, 16.635], [7.644, 9.444, 16.702], [5.912, 8.166, 17.08], [7.651, 0.464, 14.417], [2.709, 6.919, 14.609], [5.872, 6.72, 18.613], [7.598, 8.654, 14.1], [2.471, 0.098, 14.773], [5.55, -0.18, 14.774], [9.184, 7.834, 16.098], [2.336, 3.584, 12.938]]}, "notes_on_the_results": {"known_limit": "Where our DFT code holds a lanthanide's 4f shell in the core, it uses pslibrary's PAW files with an added f projector. That projector was set by agreement with VASP, so a repeat in VASP isn't wholly independent. "}, "run_times": ["melt and quench of 2 cells with the learned potential PET-MAD, 64 runs (154 atoms): 2,997 to 4,966 s each on 4 vCPUs (AMD EPYC, Intel Xeon).", "r²SCAN relaxation in our DFT code, 128 runs (154 atoms): 98 to 805 s each on 16 vCPUs (AMD EPYC, Intel Xeon).", "HSE06 single point in our DFT code, 4 runs (154 atoms): 372 to 585 s each on 16 vCPUs (AMD EPYC)."]}